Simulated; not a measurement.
{"formula": "Bi2O2(SeO3)", "space_group": "Aem2", "property": "relaxed structure and ground state", "method": {"name": "revPBE", "program": "dft", "in_general": "The crystal is relaxed with density functional theory in a plane-wave PAW code, using revPBE, a GGA functional, with spin. DFT starts from a learned potential's guess (PET-MAD or PET-OMat) where that lies near the starting structure, and from the starting structure too where the guess goes far. A few collinear magnetic orders are tried wherever a moment survives, and the relaxation keeps the starting symmetry unless such an order lowers it. All this is at 0 K, for perfectly ordered crystals, without zero-point energy, spin–orbit coupling, a Hubbard U or long-range dispersion forces.", "caveats": ["Spin–orbit coupling, which is left out, may narrow this gap. In our tests on 266 insulators with bismuth, pooled over methods from PBE and r²SCAN to hybrids and G₀W₀, it took 0.45 eV off the gap in the median, and up to 1.7."]}, "structure": {"cell": {"a": 12.282, "b": 17.029, "c": 5.625}, "sites": [["Bi", "4c", 0.1149, 0.25, 0], ["Bi", "4c", 0.3558, 0.25, 0.457], ["Bi", "8d", 0.1016, 0.0851, 0.4531], ["Se", "8d", 0.3414, 0.0932, 0.9728], ["O", "4a", 0, 0, 0.251], ["O", "4c", 0.1935, 0.25, 0.3532], ["O", "8d", 0.0148, 0.16, 0.1823], ["O", "8d", 0.2298, 0.0536, 0.1115], ["O", "8d", 0.2788, 0.1589, 0.7776], ["O", "8d", 0.4023, 0.1531, 0.1867]], "relaxed_in": "revPBE", "starting_structure": "a measured one from the Crystallography Open Database", "before_relaxation": {"space_group": "Aem2", "cell": {"a": 11.425, "b": 16.244, "c": 5.487}, "sites": [["Bi", "4c", 0.1211, 0.25, 0], ["Bi", "4c", 0.3767, 0.25, 0.4642], ["Bi", "8d", 0.1106, 0.0854, 0.4611], ["Se", "8d", 0.3582, 0.0867, 0.9544], ["O", "4a", 0, 0, 0.2511], ["O", "4c", 0.2027, 0.25, 0.3631], ["O", "8d", 0.0123, 0.1619, 0.1891], ["O", "8d", 0.2312, 0.0565, 0.0801], ["O", "8d", 0.3046, 0.155, 0.7471], ["O", "8d", 0.4191, 0.1487, 0.1661]]}}, "values": {"volume_Å3_per_atom": 18.38, "density_g_per_cm3": 6.51, "formation_energy_eV_per_atom": -0.992, "band_gap_eV": 2.98, "least_direct_gap_eV": 3.09, "magnetic_order": "none"}, "measured": ["Measured at an unlisted temperature: a = 11.425 Å, b = 16.244 Å and c = 5.487 Å (Rademacher et al., Zeitschrift für Kristallographie - New Crystal Structures 216, 29, 2001; COD 8100904). The relaxed volume is 15.5% larger. In the measured cell, the relaxed fractional coordinates put the farthest atom 0.32 Å from its measured place."], "notes_on_the_results": {"notes": ["Relaxed Bi₂O₂(SeO₃): space group Aem2, 32 atoms in the primitive cell, 18.38 Å³ per atom, 6.51 g/cm³", "Neighbours: Bi1 has 7 O (3 at 2.21 to 2.22 and 4 at 2.83 to 2.84 Å) [BiO₃ trigonal pyramid]. Bi2 has 5 O (1 at 2.08, 2 at 2.32 and 2 at 2.56 Å). Bi3 has 6 O (5 at 2.22 to 2.54 and 1 at 2.97 Å) [2 more O at 3.08 to 3.11 Å]. Se has 3 O (1 at 1.72 and 2 at 1.75 Å) [SeO₃ trigonal pyramid]. O1 has 4 Bi (2 at 2.22 and 2 at 2.54 Å, the nearest two 119° apart). O2 has 2 Bi at 2.08 and 2.21 Å (132° apart). O3 has 4 Bi (3 at 2.22 to 2.31 and 1 at 2.84 Å). O4 has 1 Se at 1.72 Å and 2 Bi at 2.54 and 2.97 Å. O5 has 1 Se at 1.75 Å and 2 Bi at 2.56 and 2.83 Å. O6 has 1 Se at 1.75 Å and 1 Bi at 2.32 Å (Se–O–Bi 140°). The shortest Bi–Bi distance is 3.76 Å.", "The strongest bonds, judged by their lengths, form layers, and the shortest contact between those is Bi–O at 3.64 Å.", "Formation energy: −0.992 eV per atom, from rhombohedral Bi (space group R-3m), trigonal Se (space group P3_121) and O₂ molecules.", "Magnetism: no moments survive from a start with parallel spins.", "Band gap (revPBE): 2.98 eV, indirect, from a point near k = (0.5, 1, 0.22) to the zone-boundary point k = (0.5, 0, 0). The least direct gap is 3.09 eV, at the zone-boundary point k = (0.5, 0, 0). Spin–orbit coupling, which is left out, may narrow this gap. In our tests on 266 insulators with bismuth, pooled over methods from PBE and r²SCAN to hybrids and G₀W₀, it took 0.45 eV off the gap in the median, and up to 1.7. Here k is in the reciprocal axes of the conventional cell."]}, "run_times": {"this_calculation": ["The learned potential PET-MAD, first guess at the structure, which DFT may not use (32 atoms): 16 s on 4 vCPUs (AMD EPYC).", "revPBE single point (32 atoms, 16 k-points, spin-polarised): 47 s on 4 vCPUs (AMD EPYC).", "revPBE relaxation, 2 runs (32 atoms, 16 k-points): 27 s (2 steps) and 2.2 min (14 steps) on 4 vCPUs (AMD EPYC).", "revPBE relaxation (32 atoms, 80 k-points, 2 steps): 19 s on 16 vCPUs (AMD EPYC).", "revPBE single point with band energies (32 atoms, 16 k-points, bands at 29 k-points): 15 s on 16 vCPUs (AMD EPYC).", "revPBE single point with band energies, 2 runs (32 atoms, 16 k-points): 32 s (bands at 11 k-points) and 32 s (bands at 10 k-points) on 4 vCPUs (AMD EPYC).", "Together these used 28 vCPU-minutes."]}}